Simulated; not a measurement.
{"formula": "V2W5Mo", "space_group": "Pbam", "property": "electric field gradients and quadrupole couplings", "method": {"name": "r²SCAN", "program": "dft", "known_error": "In our tests on 74 crystals, 83 quadrupole couplings of various elements lay typically 10% from the measured ones, and within 25% four times in five, though small ones can be far off."}, "notes": ["The gradients are for atoms at rest. Vzz is the tensor's principal value of largest size. A coupling is the size of eQVzz/h, for the isotope's tabulated quadrupole moment Q (Stone, IAEA, INDC(NDS)-0833, 2021). A site's number counts its element's sites in the structure's order.", "Spin–orbit coupling is left out, which can move the gradients at and beside W. In our tests it moved some heavy elements' by next to nothing, and Bi's in Bi₂Se₃ by over half.", "We haven't compared a gradient at W1, W2 and W3 with measurement, so the known error doesn't cover it."], "caution": "Some of these results are doubtful; see the notes after them.", "values": {"sites": {"V": {"Vzz_1e21_V_per_m2": 0.49, "asymmetry": 0.48, "Vzz_axis": "at 35° to its shortest bond (to Mo)", "isotope": "51V", "quadrupole_coupling_size_MHz": 0.611, "highest_NQR_line_MHz": 0.128}, "W1": {"Vzz_1e21_V_per_m2": 6.01, "asymmetry": 0.86}, "W2": {"Vzz_1e21_V_per_m2": -2.58, "asymmetry": 0.31}, "W3": {"Vzz_1e21_V_per_m2": -6.38, "asymmetry": 0.8}, "Mo": {"Vzz_1e21_V_per_m2": -2.29, "asymmetry": 0.57, "isotope": "95Mo", "quadrupole_coupling_size_MHz": 1.22, "highest_NQR_line_MHz": 0.345}}}, "structure": {"cell": {"a": 6.243, "b": 12.472, "c": 3.123}, "sites": [["V", "4g", 0.2492, 0.3753, 0], ["W", "2b", 0, 0, 0.5], ["W", "4g", 0.2495, 0.6248, 0], ["W", "4h", 0.0004, 0.7505, 0.5], ["Mo", "2d", 0, 0.5, 0.5]], "relaxed_in": "r²SCAN", "starting_structure": "a calculated one from the Alexandria database"}, "ground_state": {"method": "r²SCAN", "program": "dft", "energy_above_hull_meV_per_atom": 12, "magnetic_order": "none"}, "notes_on_the_results": {"notes": ["At V, a coarser mesh of k-points changes the gradient by 19%.", "By Löwdin's projections, V's d orbitals hold 3.91 electrons, and dxy + dx²−y² − (dxz + dyz)/2 − dz² is +0.02, with z along the axis of Vzz. These counts move charge from anions to cations, so they compare only between sites with like neighbours, and to about 0.03 electron. A positive imbalance makes Vzz more positive, but uneven p orbitals, which aren't counted, often outweigh it.", "At W1, W2, W3 and Mo, a coarser mesh of k-points may change the gradient by up to a quarter, or by 0.04 × 10²¹ V/m² where it is small.", "Where the asymmetry is near 1, Vzz's sign and axis say little."]}, "run_times": {"this_property": ["r²SCAN single point with electric field gradients, 2 runs (16 atoms): 20 s (360 k-points) and 27 s (768 k-points) on 16 vCPUs (Intel Xeon).", "r²SCAN single point (16 atoms, 360 k-points): 34 s on 16 vCPUs (Intel Xeon).", "Together these used 22 vCPU-minutes."]}}